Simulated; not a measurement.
{"formula": "DyWB4", "space_group": "Pbam", "property": "band gap under pressure", "method": {"name": "r²SCAN, from cells of slightly less and more volume with the shape and atoms relaxed, at 0 K", "program": "our DFT code", "known_error": "In our tests of r²SCAN on nine mostly stiff crystals without moments, the gap's dE/d ln V was on average 1.0 eV from the measured one and its dE/dP 7 meV per GPa, though a soft crystal's error per GPa can be many times that; none of those tests used our PAW files with 4f in the core."}, "notes": ["With 4f held in the core, the band edges are those of the other electrons, and the real crystal may have a 4f level between them.", "The slopes leave out spin–orbit coupling, which can change them.", "The remaining notes are on the crystal's structure and ground state.", "Dy is calculated as trivalent, with its 4f electrons held in the core, so their moment and levels are left out. Its PAW file is pslibrary's, regenerated with an added f projector that was set by agreement with VASP.", "In an intermetallic compound, boride, carbide or silicide of a transition metal, the gap in r²SCAN can be too wide as well as too narrow.", "The ground state's values with spin–orbit coupling are our DFT code's without it, plus the changes that VASP finds in r²SCAN, since our DFT code can't add it with our PAW files that hold 4f electrons in the core."], "caution": "Some of these results are doubtful; see the notes after them.", "structure": {"cell": {"a": 6.021, "b": 11.636, "c": 3.617}, "sites": [["Dy", "4g", 0.1273, 0.1494, 0], ["W", "4g", 0.1299, 0.416, 0], ["B", "4h", 0.0239, 0.6931, 0.5], ["B", "4h", 0.1137, 0.5473, 0.5], ["B", "4h", 0.1339, 0.9681, 0.5], ["B", "4h", 0.2136, 0.8138, 0.5]], "relaxed_in": "r²SCAN", "starting_structure": "a calculated one from the Materials Project"}, "values": {"gap_slope_with_pressure_meV_per_GPa": -6.0, "gap_slope_with_log_volume_eV": 1.4, "least_direct_gap_slope_with_log_volume_eV": 0.65, "hydrostatic_bulk_modulus_GPa": 232}, "ground_state": {"method": "r²SCAN", "program": "our DFT code", "energy_above_hull_meV_per_atom": 0, "band_gap_eV": 0.26, "band_gap_with_spin_orbit_eV": 0.27, "magnetic_order_without_4f_moments": "none"}, "notes_on_the_results": {"notes": ["With 1% less and more volume (steps of 0.01 in ln V), and the shape and atoms relaxed, the pressure changes by +2.36 and −2.27 GPa, which is a bulk modulus of 232 GPa. Each 1% of volume changes a by 0.33%, b by 0.32% and c by 0.35%.", "The r²SCAN gap changes by −14 meV when squeezed and by +14 meV when stretched, so dE/d ln V is 1.40 eV and dE/dP is −6.0 meV per GPa.", "The least direct gap changes by −6 meV when squeezed and by +7 meV when stretched, so its dE/d ln V is 0.65 eV and its dE/dP is −2.8 meV per GPa.", "A slope of under 1 eV in the volume is within the method's error, so even its sign is unsure."]}, "run_times": {"this_property": ["Our DFT code, r²SCAN relaxation in a fixed cell, 6 runs (24 atoms, 162 k-points): from 11 s (1 step) to 27 s (4 steps) on 16 vCPUs (AMD EPYC), summing to 2.0 min.", "Our DFT code, r²SCAN single point with band energies, 3 runs (24 atoms, 135 k-points, bands at 130 k-points): 15 to 19 s each on 16 vCPUs (AMD EPYC), summing to 51 s.", "Together these used 46 vCPU-minutes."]}}